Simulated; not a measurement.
{"formula": "GaS", "space_group": "P6_3/mmc", "property": "relaxed structure and ground state", "method": {"name": "r²SCAN+D4", "program": "dft", "in_general": "The crystal is relaxed with density functional theory in a plane-wave PAW code, using r²SCAN+D4, with spin. That is r²SCAN, a meta-GGA functional, with the D4 correction for dispersion forces. DFT starts from a learned potential's guess (PET-MAD or PET-OMat) where that lies near the starting structure, and from the starting structure too where the guess goes far. A few collinear magnetic orders are tried wherever a moment survives, and the relaxation keeps the starting symmetry unless such an order lowers it. All this is at 0 K, for perfectly ordered crystals, without zero-point energy, spin–orbit coupling or a Hubbard U. D4 adds an attraction between pairs of atoms, whose strength goes by their elements, their numbers of neighbours and their estimated charges, and a term for triples. For many elements the pairs' strength can change abruptly with the number of neighbours, which put steps of up to 40 meV per atom in the energies of their measured crystals as we scaled the cells. Such steps turned up with Be, Na, Mg, K, Ca, Cr, Mn, Fe, Co, Ni, Rb, Sr, Tc, Ru, Pd, In, Sn, Cs, Ba, Eu, Re, Os, Tl and Pb, though seldom with some of them. Smaller ones, of up to about 7 meV per atom, also turned up with some of the other elements, most often Mo and W."}, "values": {"volume_Å3_per_atom": 21.63, "density_g_per_cm3": 3.91, "formation_energy_eV_per_atom": -0.778, "band_gap_eV": 1.92, "least_direct_gap_eV": 2.28, "magnetic_order": "none"}, "structure": {"cell": {"a": 3.58, "c": 15.59}, "sites": [["Ga", "4f", "1/3", "2/3", 0.1719], ["S", "4f", "1/3", "2/3", 0.6034]], "relaxed_in": "r²SCAN+D4", "starting_structure": "a measured one from the Crystallography Open Database", "before_relaxation": {"space_group": "P6_3/mmc", "cell": {"a": 3.585, "c": 15.5}, "sites": [["Ga", "4f", "1/3", "2/3", 0.17], ["S", "4f", "1/3", "2/3", 0.6]]}}, "measured": ["Measured at an unlisted temperature: a = 3.585 Å and c = 15.500 Å (Wyckoff, Crystal Structures, volume 1, 1963; COD 9008966). The relaxed volume is 0.3% larger. In the measured cell, the relaxed fractional coordinates put every atom within 0.06 Å of its measured place."], "notes_on_the_results": {"notes": ["Relaxed GaS: space group P6_3/mmc, 8 atoms in the primitive cell, 21.63 Å³ per atom, 3.91 g/cm³", "Neighbours: Ga has 3 S at 2.33 Å and 1 Ga at 2.44 Å [GaS₃, with angles of 101°]. S has 3 Ga at 2.33 Å.", "The strongest bonds, judged by their lengths, form layers, and the shortest contact between those is S–S at 3.83 Å.", "Formation energy: −0.778 eV per atom, from α-Ga (space group Cmce) and orthorhombic S₈ (space group Fddd).", "Magnetism: no moments survive from a start with parallel spins.", "Band gap (r²SCAN+D4): 1.92 eV, indirect, from Γ to M. The least direct gap is 2.28 eV, at Γ."]}, "run_times": {"this_calculation": ["r²SCAN+D4 single point (8 atoms, 98 k-points, spin-polarised): 10 s on 4 vCPUs (Intel Xeon).", "r²SCAN+D4 relaxation, 2 runs (8 atoms): 16 s (363 k-points, 4 steps) and 18 s (98 k-points, 8 steps) on 4 vCPUs (Intel Xeon).", "r²SCAN+D4 single point with band energies, 2 runs (8 atoms, 98 k-points): 3 s (bands at 8 k-points) and 6 s (bands at 53 k-points) on 4 vCPUs (Intel Xeon).", "Together these used 3.5 vCPU-minutes."]}}